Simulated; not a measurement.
{"formula": "Ca4Si2O7F2", "space_group": "P2_1/c", "property": "point defect", "of": {"defect": "interstitial F"}, "method": {"name": "HSE06 supercell at one k-point, with the atoms held where r²SCAN left them after a search in PBEsol, and corrected for its size", "program": "VASP 6.6.1, with our DFT code for the band gap and the permittivities, and pydefect 0.10.1 for the correction", "known_error": "This sort of defect wasn't checked systematically, but donors' levels deeper than 0.1 eV were 0.3 eV from measured ones on average, and anion vacancies' 0.5 eV; it binds localised holes less deeply than our study in r²SCAN, by up to 2 eV in the widest gaps."}, "notes": ["Charges from +1 to −1 were calculated, in a supercell of 120 atoms whose images lie 11.0 Å apart. There, at one mean-value k-point, away from Γ, VASP relaxed nine defect structures with PBEsol, and then, with r²SCAN, the best at each charge that the defect held. A relaxation stops, often at its first step in the second functional, once it is predicted to gain under 4 meV more in the first or 8 meV in the second, and that gain is counted. One that runs out of steps may have up to 50 meV left. The size correction (after Kumagai and Oba) uses a static permittivity of 7.8 to 9.0 by axis.", "Only its likeliest places were calculated, so a lower one may have been missed. Only the nearest neighbours are listed, so longer bonds may be left out.", "The remaining notes are on the crystal's structure and ground state.", "The gap in r²SCAN is typically 20 to 30% too narrow, by our tests."], "caution": "Some of these results are doubtful; see the notes after them.", "values": {"host_band_gap_eV": 6.45, "stable_charges": [1, -1], "transition_levels": [{"charges": "+1/-1", "above_valence_band_eV": 1.64, "below_conduction_band_eV": 4.81}]}, "structure": {"cell": {"a": 7.524, "b": 10.527, "c": 10.88, "beta": 109.5}, "sites": [["Ca", "4e", 0.0296, 0.0847, 0.3159], ["Ca", "4e", 0.1639, 0.6326, 0.586], ["Ca", "4e", 0.3298, 0.1351, 0.9239], ["Ca", "4e", 0.4703, 0.5964, 0.2007], ["Si", "4e", 0.227, 0.194, 0.6326], ["Si", "4e", 0.3477, 0.6918, 0.8778], ["O", "4e", 0.0887, 0.2358, 0.4904], ["O", "4e", 0.2184, 0.0467, 0.67], ["O", "4e", 0.2291, 0.2187, 0.2559], ["O", "4e", 0.2209, 0.7195, 0.2599], ["O", "4e", 0.3024, 0.5447, 0.8374], ["O", "4e", 0.3612, 0.7324, 0.0242], ["O", "4e", 0.4363, 0.2292, 0.6209], ["F", "4e", 0.0748, -0.0005, 0.8968], ["F", "4e", 0.4274, 0.505, 0.6003]], "relaxed_in": "r²SCAN", "starting_structure": "a measured one from the Crystallography Open Database"}, "ground_state": {"method": "r²SCAN", "program": "our DFT code", "energy_above_hull_meV_per_atom": 0, "magnetic_order": "none"}, "notes_on_the_results": {"notes": ["VASP then ran HSE06 on three of the defect's structures and on the perfect cell, with the atoms held. Those are the states that were stable in r²SCAN or might become so, and the hybrid hasn't tested any other charge. The valence-band top is the perfect cell's highest level, moved by r²SCAN's step from its k-point to the true top, and the gap of 6.5 eV is HSE06's by our DFT code.", "As the Fermi level rises through the gap, the defect's charge goes from +1 to −1. (+1/−1) lies 1.64 eV above the valence-band top and 4.81 eV below the conduction-band bottom. It takes more than one electron at once (negative U), and there the charge 0 lies 0.35 eV higher.", "Counting from the valence-band top, the study from r²SCAN's energies, in the same gap, has (+1/0) unsettled at 0.81 eV; (0/−1) at 2.28 eV. That study's energy at a charge of 0 isn't plain r²SCAN's, whose self-interaction tends to spread a carrier. The trapped hole's energy is taken from its orbital, as calculated in the same structure without that carrier.", "At a charge of −1, it has 3 Ca at 2.24 to 2.61 Å and 3 O at 2.47 to 2.73 Å. At a charge of +1, it has 3 Ca at 2.25 to 2.39 Å, 1 Si at 2.38 Å and 2 O at 2.55 Å, and 2 O atoms have moved 1.8 to 2.3 Å away from it.", "At a charge of +1, HSE06 leaves a force of 0.9 eV/Å, net of any in the perfect cell, on an atom, so that state might gain up to some tenths of an eV by relaxing. With self-interaction taken out, the study in r²SCAN traps a hole 2.28 eV from the valence-band top, at a charge of 0. Methods can differ by half an eV or more on such a carrier, even on one structure.", "HSE06 often makes so wide a gap too narrow, by a few tenths of an eV or, in the widest, by over 2 eV, so levels may lie further from one edge or both than is given, and one just inside the true gap may be missed."]}, "run_times": {"this_property": ["Our DFT code, r²SCAN single point (60 atoms, 20 k-points): 13 s on 16 vCPUs (AMD EPYC).", "Our DFT code, HSE06 single point with band energies (60 atoms, 6 k-points, bands at 1 k-point): 3.2 min on 32 vCPUs (AMD EPYC).", "Our DFT code, r²SCAN single point with band energies (60 atoms, 24 k-points, bands at 4 k-points): 23 s on 16 vCPUs (AMD EPYC).", "Our DFT code, r²SCAN DFPT Γ-point phonons, permittivity and Born charges with their ground state (60 atoms, 20 k-points, further k-points of its own for the field's response): 6.3 min on 16 vCPUs (AMD EPYC).", "pydefect, finite-size charge corrections, 19 runs: 2 to 3 s each on 4 vCPUs, summing to 48 s.", "Its runs, timed or not, include those on the perfect crystal, and the semilocal search for the defect's structures."]}}